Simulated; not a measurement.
{"formula": "Ca6GaGe2", "space_group": "Immm", "property": "magnetic ground state among collinear orders", "method": {"name": "r²SCAN", "program": "dft", "known_error": "On metals with no moment on V to Ni or in an f shell in our tests, it told rightly whether a magnet has a net moment or is an antiferromagnet in 4 of 7, gave moments to 7 of 18 that have no magnetic order, and made weak magnets' moments several times too large. Its competing phases and elements may have used any of our builds. Put on one zero, their energies agreed within 0.13 meV per atom in nine of ten, but about one magnetic run in fifty ended in another state."}, "notes": ["The moments are spins alone, and a site's is that within a sphere whose radius is about 0.4 of its atom's shortest bond.", "A label such as Ca1 counts that element's sites, in the structure's order.", "The polarisation is averaged over about 0.1 eV."], "caution": "Some of these results are doubtful; see the notes after them.", "values": {"magnetic_order": "ferromagnetic", "kind_of_order_is_decided_in_this_method": false, "net_moment_μB_per_formula_unit": 1.53, "magnetisation_T": 0.068, "site_moments_μB": {"Ca1": 0.07, "Ca2": 0.06, "Ca3": 0.06}, "spin_polarisation_at_fermi_level_percent": 75, "list_of_orders": [{"order": "parallel spins", "energy_meV_per_magnetic_atom": -0.7}, {"order": "no moments", "energy_meV_per_magnetic_atom": 32}]}, "structure": {"cell": {"a": 9.824, "b": 9.945, "c": 10.785}, "sites": [["Ca", "8l", 0, 0.1917, 0.2485], ["Ca", "8m", 0.3114, 0, 0.3354], ["Ca", "8n", 0.2758, 0.1774, 0], ["Ga", "2a", 0, 0, 0], ["Ga", "2c", 0.5, 0.5, 0], ["Ge", "4g", 0, 0.3299, 0], ["Ge", "4j", 0.5, 0, 0.1184]], "relaxed_in": "r²SCAN", "starting_structure": "a calculated one from the Alexandria database"}, "ground_state": {"method": "r²SCAN", "program": "dft", "energy_above_hull_meV_per_atom": 96}, "notes_on_the_results": {"notes": ["By their coarse meshes of k-points, the list's energies can be several meV off.", "The magnetic order is undecided, since a rougher run with opposed spins, which are slight within the atomic spheres, ended near or below parallel spins and wasn't followed up. The values are for the lowest of the other states. DFT often gives a metal weak moments that the real one lacks, so this one's may not be real.", "No state is clearly lower than this one, of those found from eight collinear starts. The list's distances and energies, per Ca, are from rougher runs with fewer k-points, on the structure relaxed from parallel spins. With the two compared states relaxed and with the full k-points, the best other state lies 29 meV per Ca higher. Most of the moment lies outside the spheres of the atoms that count as magnetic, so these energies aren't couplings between those atoms' spins. One rougher run, whose opposed spins are slight within the atomic spheres, ended 1.4 meV per Ca below parallel spins, and isn't counted among the other states. So parallel spins may lead by less or not at all."]}}